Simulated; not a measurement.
{"material": "Cmcm ScSi(001) on Pm-3m LaB₆(111)", "family": "joints between two conductors", "design": {"substrate": "LaB6", "film": "ScSi", "fit": 1}, "method": "One abrupt interface between two stoichiometric slabs in vacuum, at 0 K, with the film strained to the substrate. Indices are on the axes of each space group's standard setting. Each crystal was relaxed beforehand in r²SCAN+rVV10 in VASP. The learned potential PET-MAD ranked its faces and endings, and with D3 chose the arrangement, and but for magnetic metals and some other magnets set the film's thinning and inner displacements and each slab's far face, which DFT holds as they are. r²SCAN+rVV10 in our DFT code (PAW, 480 eV, dipole correction) relaxed up to 6 Å on each side of the interface, and the same atoms of each slab alone, for up to three pairs of endings. The values are those of the pair with the highest work of separation less the cost of its two cuts, which is the potential's less what the bare slabs gain in DFT.", "check_against_measurements": {"summary": "The works were compared with published values for 30 pairs. The 6 pairs of solid elements, whose values rest on estimated surface energies, were 0.27 J/m² off (root mean square), but the 24 of a metal on a carbide, nitride or boride, mostly measured as liquid drops and then raised by 28% (the median by which the solid metals' calculated surface energies exceed their liquids' measured surface tensions), were 1.3 J/m² too high on average, and their differences hardly beat predicting none (1.15 against 1.26 J/m²). The work functions of 41 faces, nearly all of elements, were 0.31 eV off, and 0.11 eV too low on average. Works between other compounds, and the distance, are unchecked. About a fifth of the library was added after this comparison: most of its magnets, ordered alloys and semimetals, every crystal of over 24 atoms, and those with Pr, Nd or a noble gas.", "properties": {"work of separation": {"bar": "missed, with an error in a change of 1.18 J/m², against a bar of 0.45 and 1.44 for predicting no change", "least_change_taken_as_resolved": "1.45 J/m²"}, "contact potential": {"bar": "missed, with an error in a change of 0.41 eV, against a bar of 0.30 and 0.82 for predicting no change", "least_change_taken_as_resolved": "0.45 eV"}}}, "warnings": ["Nothing tests whether the two crystals would react, or whether this interface could be grown. Other faces, endings or oxygen contents can give very different values."], "substrate": {"formula": "LaB6", "space_group": "Pm-3m", "lattice_lengths_A": [4.148, 4.148, 4.148], "face": "(111)", "cells_in_the_ending": 1, "outer_planes_before_relaxing": "B₃, La at 0.5 Å, B₃ at 1.0 Å, B₃ at 2.4 Å", "bare_work_function_eV": 3.87}, "film": {"formula": "ScSi", "space_group": "Cmcm", "lattice_lengths_A": [3.986, 9.885, 3.663], "face": "(001)", "cells_in_the_ending": 1, "outer_planes_before_relaxing": "ScSi, ScSi at 1.8 Å", "note": "The lattice lengths are the unstrained crystal's, and the bare levels the strained film's.", "bare_work_function_eV": 3.7}, "fit": "6 cells of ScSi(001) on 4 of LaB₆(111), with [010] along [1-21], in 119.2 Å² and 224 atoms; the film is strained by +2.8% and −1.9% in the plane and +0.6% along its normal", "values": {"work_of_separation_J_per_m2": 1.87, "shortest_distance_across_A": 2.02, "contact_potential_eV": -0.17}, "standard_errors": {}, "definitions": {"work_of_separation_J_per_m2": "The energy to part the interface into two relaxed slabs, with the film still strained.", "shortest_distance_across_A": "The shortest distance between an atom of the substrate and one of the film.", "contact_potential_eV": "The film's work function less the substrate's, on the bare faces that join."}, "search": ["the learned potential PET-MAD, with D3's dispersion, relaxed 32 placings, and has a work of separation of 2.06 J/m² for this one", "LaB₆ ends, before relaxing and in one cell of its face, in B₃, La at 0.5 Å, B₃ at 1.0 Å, B₃ at 2.4 Å", "ScSi ends, before relaxing and in one cell of its face, in ScSi, ScSi at 1.8 Å"], "other_endings": [], "bonding": "shortest distance across 2.02 Å (Si–B, the film's atom first); contacts within 1.17 times their covalent radii and 0.7 Å of both atoms' shortest: Si–B 7.6 per nm² at 2.02–2.14 Å, Sc–B 15.9 per nm² at 2.33–2.75 Å, Si–La 0.8 per nm² at 2.88 Å", "structure": {"cell_A": [[0.0, 10.16, 0.0], [-11.732, 0.0, 0.0], [0.0, 0.0, 38.4]], "symbols": "B B B La B B B B B B La B B B B B B La B B B B B B La B B B B B B La B B B B B B La B B B B B B La B B B B B B La B B B B B B La B B B B B B La B B B B B B La B B B B B B La B B B B B B La B B B B B B La B B B B B B La B B B B B B La B B B B B B La B B B B B B La B B B B B B La B B B B B B La B B B Sc Si Sc Si Sc Si Sc Si Sc Si Sc Si Sc Si Sc Si Sc Si Sc Si Sc Si Sc Si Sc Si Sc Si Sc Si Sc Si Sc Si Sc Si Sc Si Sc Si Sc Si Sc Si Sc Si Sc Si Sc Si Sc Si Sc Si Sc Si Sc Si Sc Si Sc Si Sc Si Sc Si Sc Si Sc Si Sc Si Sc Si Sc Si Sc Si Sc Si Sc Si Sc Si", "substrate_atoms": 140, "positions_from_the_learned_potential_A": [[-0.81, 0.46, 7.55], [-2.93, 4.15, 7.54], [-5.06, 0.46, 7.54], [-5.87, 3.38, 7.95], [-2.07, 1.2, 8.28], [-2.93, 2.69, 8.27], [-3.79, 1.2, 8.27], [-3.8, 2.2, 9.75], [-2.93, 0.69, 9.76], [-2.07, 2.2, 9.76], [-5.86, 10.15, 10.31], [-4.99, 2.88, 10.73], [-5.87, 4.4, 10.73], [-6.75, 2.88, 10.73], [-6.75, 3.9, 12.18], [-5.87, 2.37, 12.18], [-4.99, 3.9, 12.18], [-2.93, 1.69, 12.65], [-7.93, 4.56, 13.15], [-5.87, 1.02, 13.17], [-3.8, 4.56, 13.15], [-0.89, 0.53, 14.6], [-2.92, 4.06, 14.59], [-4.99, 0.49, 14.6], [-5.86, 3.38, 15.25], [-2.08, 1.18, 15.6], [-2.96, 2.7, 15.59], [-3.83, 1.19, 15.62], [-3.85, 2.22, 17.07], [-2.95, 0.69, 17.09], [-2.07, 2.21, 17.04], [-5.87, 9.96, 17.33], [-4.97, 2.91, 18.15], [-5.87, 4.43, 18.06], [-6.77, 2.91, 18.16], [-3.74, 5.54, 7.55], [-5.86, 9.23, 7.54], [-7.99, 5.54, 7.54], [-8.81, 8.46, 7.95], [-5.0, 6.28, 8.28], [-5.86, 7.77, 8.27], [-6.73, 6.28, 8.27], [-6.73, 7.28, 9.75], [-5.87, 5.77, 9.76], [-5.0, 7.28, 9.76], [-8.8, 5.07, 10.31], [-7.92, 7.96, 10.73], [-8.8, 9.48, 10.73], [-9.68, 7.96, 10.73], [-9.68, 8.98, 12.18], [-8.8, 7.45, 12.18], [-7.92, 8.98, 12.18], [-5.87, 6.77, 12.65], [-10.86, 9.67, 13.17], [-8.8, 6.09, 13.15], [-6.75, 9.66, 13.15], [-3.81, 5.56, 14.57], [-5.87, 9.12, 14.56], [-7.93, 5.56, 14.57], [-8.8, 8.47, 15.13], [-5.0, 6.21, 15.53], [-5.87, 7.72, 15.48], [-6.74, 6.21, 15.53], [-6.77, 7.25, 16.93], [-5.87, 5.75, 17.03], [-4.97, 7.25, 16.93], [-8.91, 5.08, 17.32], [-7.99, 8.0, 17.69], [-8.75, 9.44, 18.01], [-9.64, 7.89, 18.07], [-6.67, 0.46, 7.55], [-8.8, 4.15, 7.54], [-10.92, 0.46, 7.54], [-0.01, 3.38, 7.95], [-7.94, 1.2, 8.28], [-8.8, 2.69, 8.27], [-9.66, 1.2, 8.27], [-9.67, 2.2, 9.75], [-8.8, 0.69, 9.76], [-7.93, 2.2, 9.76], [-11.73, 10.15, 10.31], [-10.85, 2.88, 10.73], [-0.0, 4.4, 10.73], [-0.88, 2.88, 10.73], [-0.88, 3.9, 12.18], [-0.0, 2.37, 12.18], [-10.85, 3.9, 12.18], [-8.8, 1.69, 12.65], [-2.05, 4.57, 13.15], [-0.0, 1.03, 13.17], [-9.68, 4.57, 13.15], [-6.74, 0.49, 14.6], [-8.81, 4.06, 14.59], [-10.85, 0.53, 14.6], [-11.72, 3.37, 15.14], [-7.91, 1.19, 15.62], [-8.78, 2.7, 15.59], [-9.66, 1.18, 15.6], [-9.67, 2.22, 17.04], [-8.79, 0.69, 17.08], [-7.88, 2.22, 17.06], [-11.73, 10.16, 17.45], [-10.89, 2.95, 17.88], [-0.0, 4.41, 17.72], [-0.85, 2.95, 17.88], [-9.6, 5.54, 7.55], [-11.73, 9.23, 7.54], [-2.12, 5.54, 7.54], [-2.94, 8.46, 7.95], [-10.87, 6.28, 8.28], [-11.73, 7.77, 8.27], [-0.86, 6.28, 8.27], [-0.87, 7.28, 9.75], [-11.73, 5.77, 9.76], [-10.86, 7.28, 9.76], [-2.93, 5.07, 10.31], [-2.05, 7.96, 10.73], [-2.93, 9.48, 10.73], [-3.81, 7.96, 10.73], [-3.81, 8.98, 12.18], [-2.93, 7.45, 12.18], [-2.05, 8.98, 12.18], [0.0, 6.77, 12.65], [-4.99, 9.66, 13.15], [-2.94, 6.09, 13.15], [-0.88, 9.67, 13.17], [-9.69, 5.61, 14.56], [-0.0, 9.19, 14.6], [-2.05, 5.61, 14.56], [-2.92, 8.47, 15.13], [-10.86, 6.35, 15.52], [-0.0, 7.85, 15.58], [-0.88, 6.35, 15.52], [-0.89, 7.32, 17.02], [-0.0, 5.81, 16.93], [-10.85, 7.32, 17.02], [-2.82, 5.07, 17.32], [-2.1, 7.89, 18.06], [-3.0, 9.44, 18.02], [-3.74, 8.0, 17.69], [-1.96, 1.85, 30.74], [-1.96, 8.92, 30.86], [-3.91, 9.74, 28.99], [-3.91, 2.44, 28.94], [-1.96, 1.78, 27.11], [-1.96, 9.11, 27.11], [-3.91, 9.77, 25.29], [-3.91, 2.46, 25.29], [-1.93, 1.77, 23.47], [-1.92, 9.09, 23.45], [-3.84, 9.79, 21.71], [-3.88, 2.46, 21.71], [-2.42, 1.77, 19.48], [-1.84, 9.13, 19.76], [-3.91, 6.93, 30.74], [-3.91, 3.84, 30.86], [-5.87, 4.66, 28.99], [-5.87, 7.52, 28.94], [-3.91, 6.86, 27.11], [-3.91, 4.03, 27.11], [-5.87, 4.69, 25.29], [-5.87, 7.54, 25.29], [-3.87, 6.87, 23.47], [-3.87, 4.06, 23.49], [-5.87, 4.73, 21.79], [-5.87, 7.51, 21.76], [-3.99, 7.05, 19.84], [-4.24, 4.01, 19.77], [-5.87, 1.85, 30.74], [-5.87, 8.92, 30.86], [-7.82, 9.74, 28.99], [-7.82, 2.44, 28.94], [-5.87, 1.78, 27.11], [-5.87, 9.11, 27.11], [-7.82, 9.77, 25.29], [-7.82, 2.46, 25.29], [-5.87, 1.79, 23.51], [-5.87, 9.13, 23.5], [-7.89, 9.79, 21.71], [-7.85, 2.46, 21.71], [-5.87, 1.71, 20.16], [-5.87, 9.1, 20.1], [-7.82, 6.93, 30.74], [-7.82, 3.84, 30.86], [-9.78, 4.66, 28.99], [-9.78, 7.52, 28.94], [-7.82, 6.86, 27.11], [-7.82, 4.03, 27.11], [-9.78, 4.69, 25.29], [-9.78, 7.54, 25.29], [-7.87, 6.87, 23.47], [-7.87, 4.06, 23.49], [-9.73, 4.67, 21.51], [-9.81, 7.51, 21.57], [-7.74, 7.05, 19.84], [-7.5, 4.01, 19.78], [-9.78, 1.85, 30.74], [-9.78, 8.92, 30.86], [-0.0, 9.74, 28.99], [-0.0, 2.44, 28.94], [-9.78, 1.78, 27.11], [-9.78, 9.11, 27.11], [-0.0, 9.77, 25.29], [-0.0, 2.46, 25.29], [-9.81, 1.77, 23.47], [-9.82, 9.09, 23.45], [-0.0, 9.79, 21.58], [-0.0, 2.37, 21.59], [-9.3, 1.77, 19.47], [-9.89, 9.13, 19.76], [-0.0, 6.93, 30.74], [-0.0, 3.84, 30.86], [-1.96, 4.66, 28.99], [-1.96, 7.52, 28.94], [-0.0, 6.86, 27.11], [-0.0, 4.03, 27.11], [-1.96, 4.69, 25.29], [-1.96, 7.54, 25.29], [-0.0, 6.84, 23.43], [-0.0, 4.02, 23.37], [-2.01, 4.67, 21.51], [-1.92, 7.51, 21.57], [-0.0, 6.84, 19.42], [-0.01, 3.76, 19.65]], "relaxed_positions_A": [[-0.81, 0.46, 7.55], [-2.93, 4.15, 7.54], [-5.06, 0.46, 7.54], [-5.87, 3.38, 7.95], [-2.07, 1.2, 8.28], [-2.93, 2.69, 8.27], [-3.79, 1.2, 8.27], [-3.8, 2.2, 9.75], [-2.93, 0.69, 9.76], [-2.07, 2.2, 9.76], [-5.86, 10.15, 10.31], [-4.99, 2.88, 10.73], [-5.87, 4.4, 10.73], [-6.75, 2.88, 10.73], [-6.75, 3.9, 12.18], [-5.87, 2.37, 12.18], [-4.99, 3.9, 12.18], [-2.93, 1.69, 12.65], [-7.93, 4.56, 13.14], [-5.87, 1.02, 13.15], [-3.8, 4.56, 13.14], [-0.89, 0.53, 14.58], [-2.92, 4.05, 14.58], [-4.99, 0.49, 14.6], [-5.87, 3.39, 15.11], [-2.07, 1.18, 15.56], [-2.95, 2.7, 15.56], [-3.84, 1.18, 15.6], [-3.84, 2.21, 17.04], [-2.93, 0.66, 17.03], [-2.06, 2.21, 17.0], [-5.87, 9.97, 17.37], [-4.95, 2.87, 18.16], [-5.87, 4.35, 17.99], [-6.78, 2.87, 18.16], [-3.74, 5.54, 7.55], [-5.86, 9.23, 7.54], [-7.99, 5.54, 7.54], [-8.81, 8.46, 7.95], [-5.0, 6.28, 8.28], [-5.86, 7.77, 8.27], [-6.73, 6.28, 8.27], [-6.73, 7.28, 9.75], [-5.87, 5.77, 9.76], [-5.0, 7.28, 9.76], [-8.8, 5.07, 10.31], [-7.92, 7.96, 10.73], [-8.8, 9.48, 10.73], [-9.68, 7.96, 10.73], [-9.68, 8.98, 12.18], [-8.8, 7.45, 12.18], [-7.92, 8.98, 12.18], [-5.87, 6.77, 12.65], [-10.85, 9.66, 13.15], [-8.8, 6.09, 13.13], [-6.75, 9.66, 13.14], [-3.8, 5.57, 14.57], [-5.87, 9.12, 14.57], [-7.93, 5.57, 14.57], [-8.82, 8.48, 15.1], [-4.99, 6.2, 15.52], [-5.87, 7.72, 15.49], [-6.74, 6.2, 15.52], [-6.76, 7.23, 16.94], [-5.87, 5.71, 17.01], [-4.97, 7.23, 16.94], [-8.91, 5.06, 17.31], [-7.99, 7.99, 17.67], [-8.75, 9.43, 17.98], [-9.65, 7.89, 18.05], [-6.67, 0.46, 7.55], [-8.8, 4.15, 7.54], [-10.92, 0.46, 7.54], [-0.01, 3.38, 7.95], [-7.94, 1.2, 8.28], [-8.8, 2.69, 8.27], [-9.66, 1.2, 8.27], [-9.67, 2.2, 9.75], [-8.8, 0.69, 9.76], [-7.93, 2.2, 9.76], [-11.73, 10.15, 10.31], [-10.85, 2.88, 10.73], [-0.0, 4.4, 10.73], [-0.88, 2.88, 10.73], [-0.88, 3.9, 12.18], [0.0, 2.37, 12.18], [-10.85, 3.9, 12.18], [-8.8, 1.69, 12.65], [-2.05, 4.57, 13.14], [0.0, 1.03, 13.15], [-9.68, 4.57, 13.14], [-6.74, 0.49, 14.6], [-8.81, 4.05, 14.58], [-10.84, 0.53, 14.58], [-11.73, 3.39, 15.13], [-7.9, 1.18, 15.6], [-8.78, 2.7, 15.56], [-9.66, 1.18, 15.56], [-9.67, 2.21, 17.0], [-8.8, 0.66, 17.03], [-7.89, 2.21, 17.04], [-11.73, 10.16, 17.38], [-10.88, 2.91, 17.9], [-0.0, 4.39, 17.73], [-0.85, 2.91, 17.9], [-9.6, 5.54, 7.55], [-11.73, 9.23, 7.54], [-2.12, 5.54, 7.54], [-2.94, 8.46, 7.95], [-10.87, 6.28, 8.28], [-11.73, 7.77, 8.27], [-0.86, 6.28, 8.27], [-0.87, 7.28, 9.75], [-11.73, 5.77, 9.76], [-10.86, 7.28, 9.76], [-2.93, 5.07, 10.31], [-2.05, 7.96, 10.73], [-2.93, 9.48, 10.73], [-3.81, 7.96, 10.73], [-3.81, 8.98, 12.18], [-2.93, 7.45, 12.18], [-2.05, 8.98, 12.18], [0.0, 6.77, 12.65], [-4.98, 9.66, 13.15], [-2.93, 6.09, 13.13], [-0.88, 9.66, 13.15], [-9.68, 5.6, 14.57], [-0.0, 9.17, 14.59], [-2.05, 5.6, 14.57], [-2.91, 8.47, 15.1], [-10.85, 6.32, 15.52], [-0.0, 7.83, 15.55], [-0.88, 6.32, 15.52], [-0.88, 7.31, 17.01], [-0.0, 5.78, 16.92], [-10.85, 7.31, 17.01], [-2.83, 5.06, 17.31], [-2.08, 7.89, 18.05], [-2.99, 9.43, 17.98], [-3.74, 7.99, 17.67], [-1.96, 1.82, 30.82], [-1.95, 8.89, 30.94], [-3.91, 9.71, 29.07], [-3.91, 2.4, 29.02], [-1.96, 1.75, 27.19], [-1.96, 9.08, 27.19], [-3.91, 9.73, 25.37], [-3.91, 2.42, 25.37], [-1.92, 1.8, 23.51], [-1.9, 9.1, 23.5], [-3.86, 9.78, 21.78], [-3.88, 2.44, 21.74], [-2.54, 1.79, 19.41], [-1.85, 9.16, 19.75], [-3.91, 6.9, 30.82], [-3.91, 3.81, 30.94], [-5.87, 4.63, 29.07], [-5.87, 7.48, 29.02], [-3.91, 6.83, 27.19], [-3.91, 4.0, 27.19], [-5.87, 4.65, 25.37], [-5.87, 7.5, 25.37], [-3.87, 6.9, 23.51], [-3.86, 4.08, 23.53], [-5.87, 4.71, 21.84], [-5.87, 7.53, 21.78], [-3.99, 7.15, 19.83], [-4.23, 4.04, 19.8], [-5.87, 1.82, 30.82], [-5.87, 8.89, 30.94], [-7.82, 9.71, 29.07], [-7.82, 2.4, 29.02], [-5.87, 1.75, 27.19], [-5.87, 9.08, 27.19], [-7.82, 9.73, 25.37], [-7.82, 2.42, 25.37], [-5.87, 1.81, 23.55], [-5.87, 9.14, 23.59], [-7.87, 9.78, 21.78], [-7.85, 2.44, 21.74], [-5.87, 1.75, 20.2], [-5.87, 9.13, 20.12], [-7.82, 6.9, 30.82], [-7.82, 3.81, 30.94], [-9.78, 4.63, 29.07], [-9.78, 7.48, 29.02], [-7.82, 6.83, 27.19], [-7.82, 4.0, 27.19], [-9.78, 4.65, 25.37], [-9.78, 7.5, 25.37], [-7.86, 6.9, 23.51], [-7.87, 4.08, 23.53], [-9.73, 4.65, 21.53], [-9.8, 7.5, 21.59], [-7.74, 7.15, 19.83], [-7.5, 4.04, 19.8], [-9.78, 1.82, 30.82], [-9.78, 8.89, 30.94], [0.0, 9.71, 29.07], [-0.0, 2.4, 29.02], [-9.78, 1.75, 27.19], [-9.78, 9.08, 27.19], [-0.0, 9.73, 25.37], [-0.0, 2.42, 25.37], [-9.81, 1.8, 23.51], [-9.83, 9.1, 23.5], [-0.0, 9.75, 21.59], [-0.0, 2.36, 21.56], [-9.19, 1.79, 19.41], [-9.89, 9.16, 19.75], [-0.0, 6.9, 30.82], [0.0, 3.81, 30.94], [-1.95, 4.63, 29.07], [-1.96, 7.48, 29.02], [-0.0, 6.83, 27.19], [-0.0, 4.0, 27.19], [-1.96, 4.65, 25.37], [-1.96, 7.5, 25.37], [-0.0, 6.87, 23.46], [-0.0, 4.03, 23.4], [-2.0, 4.65, 21.53], [-1.94, 7.5, 21.59], [-0.0, 6.91, 19.42], [-0.0, 3.77, 19.65]], "largest_force_eV_per_A": 0.04}, "run_times": ["structure search with the learned potential PET-MAD and D3 (224 atoms): 396 s on 16 vCPUs (AMD EPYC).", "r²SCAN+rVV10 relaxation of a slab in our DFT code, 3 runs (84 to 224 atoms): 218 to 373 s each on 16 vCPUs (AMD EPYC).", "r²SCAN+rVV10 single point of a slab in our DFT code (224 atoms): 193 s on 60 vCPUs (AMD EPYC).", "r²SCAN+rVV10 single point of a slab in our DFT code, 2 runs (84 to 140 atoms): 82 to 119 s each on 16 vCPUs (AMD EPYC, Intel Xeon)."]}